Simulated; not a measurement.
{"formula": "Hf2VFe3", "space_group": "R-3m", "property": "surface energy and work function", "of": {"face": "(1 0 -1 1)", "terminations": ["Hf, with Fe at 0.51 Å beneath it as cut", "VFe2, with Hf at 1.54 Å beneath it as cut"]}, "method": {"name": "r²SCAN on a slab", "program": "dft", "known_error": "In our r²SCAN tests on four faces of Fe and Ni, work functions were 0.25 to 1.0 eV too low, and Fe's mean surface energy matched measurement; other magnets' are untested."}, "notes": ["The slab was started in the crystal's magnetic order, and no other was tried at the face.", "The surface stress is rough: in our test on one face of a metal, it went from 0.8 to 1.9 N/m with the mesh and the thickness.", "The moments are sizes, for each element's outermost atoms, however deep those lie. Each is within a sphere whose radius is about 0.4 of its atom's shortest bond, so a change in that bond at the face changes the value by that alone.", "The slab's two sides differ, so its energy and stress are their means, and any pair of numbers is in the order of the terminations.", "The slab is bare and stoichiometric. A learned potential (PET-OMat) chose its cut and starting positions, from which r²SCAN relaxed it, with its middle held. A reconstruction may have been missed, and no other thickness was tried.", "The values leave out spin–orbit coupling.", "The remaining notes are on the crystal's structure and ground state.", "r²SCAN puts the magnetic metals Cr, Fe and Co too low in energy beside many of their compounds, so one that has been made can seem unstable, most of all where that element is among its competing phases.", "r²SCAN can give a metal moments that are too large, or that the real one lacks, and can choose the wrong order."], "structure": {"cell": {"a": 5.034, "c": 12.189}, "sites": [["Hf", "6c", 0, 0, 0.375], ["V", "3a", 0, 0, 0], ["Fe", "9d", 0.5, 0, 0.5]], "relaxed_in": "r²SCAN", "starting_structure": "a calculated one from the Alexandria database", "slab": {"atoms": 18, "thickness_A": 12.3, "surface_cell": {"a": 5.0, "b": 5.0, "gamma": 119.5}}}, "values": {"mean_surface_energy_J_per_m2": 2.57, "work_function_eV": [3.76, 4.61], "mean_tensile_surface_stress_averaged_over_directions_N_per_m": 1.3, "outer_atoms_move_out_from_slab_middle_A": [{"Hf": -0.11}, {"Fe": -0.15, "V": 0.15}], "moment_within_spheres_of_topmost_atoms_μB": [{"Hf": 0.41, "Fe": 2.84, "V": 1.1}, {"Hf": 0.37, "Fe": 2.65, "V": 2.22}], "their_moment_within_spheres_in_the_crystal_μB": [{"Hf": 0.34, "Fe": 2.3, "V": 1.18}, {"Hf": 0.34, "Fe": 2.3, "V": 1.18}]}, "ground_state": {"method": "r²SCAN", "program": "dft", "energy_above_hull_meV_per_atom": 10, "magnetic_order": "ferrimagnetic"}, "notes_on_the_results": {"notes": ["The cut breaks 27.6 Hf–Fe (2.93 to 2.94 Å), 13.8 Hf–V (2.95 Å), 9.2 Fe–Fe (2.52 Å), 4.6 Hf–Hf (3.08 Å) and 4.6 V–Fe (2.50 Å) bonds per nm², for the two new faces together.", "Another cut of this face gives 2.79 J/m²."]}, "run_times": {"this_property": ["The learned potential PET-OMat, first guess at the structure, which DFT may not use (6 atoms): 14 s on 4 vCPUs (Intel Xeon).", "The learned potential PET-OMat, screening and relaxations of candidate slabs, 4 runs (at most 96 atoms): from 43 s (1 face) to 2.8 min (12 faces) on 16 vCPUs (Intel Xeon), summing to 5.1 min.", "r²SCAN relaxation in a fixed cell, 5 runs (spin-polarised, cell with vacuum): from 54 s (18 atoms, 64 k-points, 7 steps) to 3.4 min (36 atoms, 32 k-points, 6 steps) on 16 vCPUs (AMD EPYC), summing to 9.5 min.", "r²SCAN single point, 10 runs (spin-polarised): from 33 s (6 atoms, 1,936 k-points) to 3.8 min (36 atoms, 66 k-points, cell with vacuum) on 16 vCPUs (AMD EPYC), summing to 15 min.", "Together these used 8.0 vCPU-hours.", "These runs were for 5 cuts of its faces together."]}}